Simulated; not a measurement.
{"property": "binding energies and charge levels of a defect pair", "host": "4H-SiC", "formula": "SiC", "space_group": "P6_3mc", "defect": "Cl on a site of C next to a vacancy of C", "symbol": "Cl_C–v_C", "method": "The defects' values and the gaps are calculated by DFT, and not measured. The main ones are the hybrid HSE06's, with r²SCAN's beside them where those were obtained. The program is the DFT code, a plane-wave PAW code, at 420 eV, with one mean-value k-point in each supercell. In every functional the cell is held at r²SCAN's lattice, and the host's sites and the distances between them are r²SCAN's. At each charge r²SCAN relaxed many starts in the small cell (sites, bonds made or broken, spins and random moves), and the best of those in the main cell. HSE06 then relaxed the best few at the charges that might be stable, with further starts where a carrier might settle on one atom. In the main cell the lowest states' energies add r²SCAN's change from that k-point to a 2×2×2 mesh. Charged cells have Kumagai and Oba's correction (Phys. Rev. B 89, 195205), by our own code, with the static permittivity. Band edges are the perfect crystal's in the same functional, a hybrid's from a coarse mesh plus r²SCAN's change to a fine one, and they aren't shifted to the measured gap. As a check of the size, r²SCAN's lowest structures were relaxed again in the large cell. There is no spin–orbit coupling, dispersion term or vibrational energy. Each run's spin is collinear and fixed. Open shells with no net spin were tried only on dangling bonds in a covalent crystal, or where some moments had turned over by themselves. Holes on separate anions were mostly tried only with parallel spins, so their net spin is undecided.", "known_error": "Against 60 measured levels of pairs, most of them in Si and none a deep one in an oxide, this method's HSE06 missed by 0.09 eV on average and by at most 0.42, so close levels or spins may be in the wrong order, and 14 of the 60 came out metastable or at or beyond a band's edge. Against 18 measured binding energies HSE06 missed by 0.21 eV on average and by at most 0.74, nearly always binding too strongly. Other functionals' values weren't checked against measurements. Levels in wide-gap oxides and nitrides are probably less sure, since they move with the share of exact exchange. The large cell moved about 95% of r²SCAN's levels and bindings by 0.09 eV or less, though it tends to move a layered host's further. Searching 61 defects again, with three times the random moves, found a lower state in HSE06 for 5 of them, by 0.2 to 0.5 eV, and at 7 of 183 stable charges.", "definitions": "The two parts are nearest neighbours of their kinds of site, and an interstitial lies beside its partner or on an atom beside it. A binding energy is the separate parts' energy less the pair's, so it's positive where they attract. At a fixed charge the parts share it in the cheapest way that their counted states allow, which may leave a hole (h⁺) or an electron (e⁻) to the crystal. At a given Fermi level each has its own stable charge, and electrons come and go at that level. A neutral defect is the lowest of its neutral state and its charged ones with their carriers given to the crystal, at the band's edge or self-trapped. Each charge has the lowest sites, shape and spin that were found for it, so a level may join states on unlike sites. Levels are thermodynamic. Stable charges, structures and unlabelled values are HSE06's. A level at or just beyond an edge is of a localised state, and may lie inside the real gap, above all where HSE06's is too narrow. Another functional's values are for the same charges, from its own valence band, and may lie outside its own gap. They're left out where no such state was obtained in it, or its lowest isn't counted. A state isn't counted if a carrier has over 30% of its weight spread on the far half of the atoms, so shallow, hydrogen-like levels are missing, and such a donor or acceptor shows as charged across the gap. Nor is one in which the host breaks down at an extreme charge, by joining its anions with more holes than the parts bring or by further atoms leaving their sites, though most that have a milder charge's shape do count, as do most pairs with v_O at +2. Such states weren't searched in full. A state's energy is its cell's less the perfect cell's, with its electrons exchanged at the valence band's top and no reservoir for its atoms. Its nearest atoms are in Å from its middle. An atom's moment is the spin in its share of the cell, which can be a neighbour's dangling bond's. A small v is a vacancy.", "notes_with_values_in_HSE06_unless_they_name_another_method": ["Some of these results are doubtful; see the notes after them."], "band_gap_eV": {"HSE06": 3.14, "r2SCAN": 2.6}, "binding_energies": {"at_fixed_charge": [{"reaction": "Cl_C(+3) + v_C(+2) → Cl_C–v_C(+5)", "binding_eV": {"HSE06": -1.91, "r2SCAN": -1.88, "r2SCAN_in_the_large_cell": -1.82}}, {"reaction": "Cl_C(+3) + v_C(+1) → Cl_C–v_C(+4)", "binding_eV": {"HSE06": -0.27, "r2SCAN": -0.28, "r2SCAN_in_the_large_cell": -0.31}}, {"reaction": "Cl_C(+3) + v_C(0) → Cl_C–v_C(+3)", "binding_eV": {"HSE06": 1.43, "r2SCAN": 1.47, "r2SCAN_in_the_large_cell": 1.4}}, {"reaction": "Cl_C(+2) + v_C(0) → Cl_C–v_C(+2)", "binding_eV": {"HSE06": 2.26, "r2SCAN": 2.21, "r2SCAN_in_the_large_cell": 2.13}}, {"reaction": "Cl_C(+1) + v_C(0) → Cl_C–v_C(+1)", "binding_eV": {"HSE06": 3.11, "r2SCAN": 3.03, "r2SCAN_in_the_large_cell": 2.98}}, {"reaction": "Cl_C(0) + v_C(0) → Cl_C–v_C(0)", "binding_eV": {"HSE06": 3.08, "r2SCAN": 2.95, "r2SCAN_in_the_large_cell": 2.89}}, {"reaction": "Cl_C(0) + v_C(-1) → Cl_C–v_C(-1)", "binding_eV": {"HSE06": 2.9, "r2SCAN": 2.79, "r2SCAN_in_the_large_cell": 2.77}}], "by_fermi_level_in_HSE06": [{"fermi_level": "the valence band's top", "reaction": "Cl_C(+3) + v_C(+2) → Cl_C–v_C(+5)", "binding_eV": {"HSE06": -1.91}}, {"fermi_level": "mid-gap", "reaction": "Cl_C(+3) + v_C(+2) + 4 e⁻ → Cl_C–v_C(+1)", "binding_eV": {"HSE06": 1.96}}, {"fermi_level": "the conduction band's bottom", "reaction": "Cl_C(-1) + v_C(-2) → Cl_C–v_C(-1) + 2 e⁻", "binding_eV": {"HSE06": 2.17}}], "between_neutral_defects_in_HSE06": {"binding_eV": {"HSE06": 3.08}, "with_their_carriers_in_the_crystal": []}, "further_apart_in_r2SCAN": {"charge": 3, "about": "Some pairings beyond nearest neighbours, on the nearest pair's kinds of site, each relaxed once at its spin, with no search. A negative energy means that it's bound more strongly.", "pairings": [{"sites_apart_Å": 4.35, "energy_above_the_nearest_pair_eV": {"r2SCAN": 1.35}}, {"sites_apart_Å": 4.36, "energy_above_the_nearest_pair_eV": {"r2SCAN": 1.45}}]}}, "stable_charges_in_HSE06": [5, 4, 3, 2, 1, 0, -1], "charge_transition_levels": [{"transition": "(+5/+4)", "above_valence_band_eV": {"HSE06": 0.02, "r2SCAN": -0.39, "r2SCAN_in_the_large_cell": -0.3}, "below_conduction_band_in_HSE06_eV": 3.12}, {"transition": "(+4/+3)", "above_valence_band_eV": {"HSE06": 0.04, "r2SCAN": -0.3, "r2SCAN_in_the_large_cell": -0.28}, "below_conduction_band_in_HSE06_eV": 3.1}, {"transition": "(+3/+2)", "above_valence_band_eV": {"HSE06": 1.0, "r2SCAN": 0.58, "r2SCAN_in_the_large_cell": 0.6}, "below_conduction_band_in_HSE06_eV": 2.14}, {"transition": "(+2/+1)", "above_valence_band_eV": {"HSE06": 1.34, "r2SCAN": 0.95, "r2SCAN_in_the_large_cell": 0.92}, "below_conduction_band_in_HSE06_eV": 1.8}, {"transition": "(+1/0)", "above_valence_band_eV": {"HSE06": 2.54, "r2SCAN": 2.11, "r2SCAN_in_the_large_cell": 2.11}, "below_conduction_band_in_HSE06_eV": 0.6}, {"transition": "(0/-1)", "above_valence_band_eV": {"HSE06": 2.9, "r2SCAN": 2.4, "r2SCAN_in_the_large_cell": 2.38}, "below_conduction_band_in_HSE06_eV": 0.24}], "parts_alone": {"Cl_C": {"stable_charges_in_HSE06": [3, 2, 1, 0, -1], "charge_transition_levels": [{"transition": "(+3/+2)", "above_valence_band_eV": {"HSE06": 1.83, "r2SCAN": 1.32, "r2SCAN_in_the_large_cell": 1.33}, "below_conduction_band_in_HSE06_eV": 1.31}, {"transition": "(+2/+1)", "above_valence_band_eV": {"HSE06": 2.19, "r2SCAN": 1.77, "r2SCAN_in_the_large_cell": 1.77}, "below_conduction_band_in_HSE06_eV": 0.95}, {"transition": "(+1/0)", "above_valence_band_eV": {"HSE06": 2.52, "r2SCAN": 2.04, "r2SCAN_in_the_large_cell": 2.02}, "below_conduction_band_in_HSE06_eV": 0.62}, {"transition": "(0/-1)", "above_valence_band_eV": {"HSE06": 2.81, "r2SCAN": 2.4, "r2SCAN_in_the_large_cell": 2.4}, "below_conduction_band_in_HSE06_eV": 0.33}]}, "v_C": {"stable_charges_in_HSE06": [2, 1, 0, -1, -2], "charge_transition_levels": [{"transition": "(+2/+1)", "above_valence_band_eV": {"HSE06": 1.66, "r2SCAN": 1.21, "r2SCAN_in_the_large_cell": 1.21}, "below_conduction_band_in_HSE06_eV": 1.48}, {"transition": "(+1/0)", "above_valence_band_eV": {"HSE06": 1.75, "r2SCAN": 1.45, "r2SCAN_in_the_large_cell": 1.42}, "below_conduction_band_in_HSE06_eV": 1.39}, {"transition": "(0/-1)", "above_valence_band_eV": {"HSE06": 2.72, "r2SCAN": 2.23, "r2SCAN_in_the_large_cell": 2.26}, "below_conduction_band_in_HSE06_eV": 0.42}, {"transition": "(-1/-2)", "above_valence_band_eV": {"HSE06": 2.74, "r2SCAN": 2.35, "r2SCAN_in_the_large_cell": 2.34}, "below_conduction_band_in_HSE06_eV": 0.4}]}}, "states": [{"method": "HSE06, with r²SCAN's change to the finer mesh in its energy", "charge": 5, "stable_for_fermi_levels_eV": [0.0, 0.02], "net_spin_μB": 0, "structure": "One Cl lies on a 4-fold site of C, with 4 Si at 2.26 to 2.56 Å. A 4-fold site of C is empty, 2.94 Å from the Cl. Of the host's other atoms, these have drawn together: Si–Si from 3.08 to 2.54 Å.", "energy_eV": {"HSE06": -574.464}, "of_which_Kumagai_Oba_correction_eV": 3.989, "nearest_atoms": ["Cl 0.75 -0.43 1.19", "Si 0.72 -0.42 -1.37", "Si -0.77 0.44 -3.25", "Si -0.74 2.47 -0.50", "Si -2.51 -0.59 -0.50", "Si -1.02 -1.52 2.07", "Si 0.81 1.65 2.07", "Si 2.61 -1.50 2.07"], "next_state_found": {"method": "HSE06, with r²SCAN's change to the finer mesh in its energy", "higher_by_eV": {"HSE06": 0.09}, "net_spin_μB": 0, "structure": "One Cl lies on a 4-fold site of C, with 4 Si at 2.27 to 2.36 Å. A 4-fold site of C is empty, 2.99 Å from the Cl."}}, {"method": "HSE06, with r²SCAN's change to the finer mesh in its energy", "charge": 4, "stable_for_fermi_levels_eV": [0.02, 0.04], "net_spin_μB": 1, "structure": "One Cl lies on a 4-fold site of C, with 4 Si at 2.25 to 2.52 Å. A 4-fold site of C is empty, 3.04 Å from the Cl. Of the host's other atoms, these have drawn together: Si–Si from 3.08 to 2.48 Å. Its largest moments, in μB, are 0.26 on Si, 0.13 on Si and 0.11 on Si.", "energy_eV": {"HSE06": -574.443}, "of_which_Kumagai_Oba_correction_eV": 2.576, "nearest_atoms": ["Cl -1.52 0.00 -0.02", "Si 0.64 -1.03 0.76", "Si 1.50 1.92 0.72", "Si 3.13 -1.03 0.76", "Si 1.51 0.01 -2.10", "Si -1.58 2.10 0.76", "Si -3.39 -1.05 0.76", "Si -1.59 0.00 -2.33"], "next_state_found": {"method": "HSE06, with r²SCAN's change to the finer mesh in its energy", "higher_by_eV": {"HSE06": 0.11}, "net_spin_μB": 1, "structure": "One Cl lies on a 4-fold site of C, with 4 Si at 2.25 to 2.51 Å. A 4-fold site of C is empty, 3.03 Å from the Cl. Of the host's other atoms, these have drawn together: Si–Si from 3.08 to 2.49 Å. Its largest moments, in μB, are 0.23 on Si, 0.12 on Si and 0.12 on Si."}}, {"method": "HSE06, with r²SCAN's change to the finer mesh in its energy", "charge": 3, "stable_for_fermi_levels_eV": [0.04, 1.0], "net_spin_μB": 0, "structure": "One Cl lies on a 4-fold site of C, with 4 Si at 2.24 to 2.62 Å. A 4-fold site of C is empty, 3.06 Å from the Cl. Of the host's other atoms, these have drawn together: Si–Si from 3.08 to 2.33 Å.", "energy_eV": {"HSE06": -574.4}, "of_which_Kumagai_Oba_correction_eV": 1.477, "nearest_atoms": ["Cl 0.76 0.44 1.25", "Si 0.48 0.28 -1.34", "Si -2.35 0.45 -0.54", "Si -0.79 -2.26 -0.54", "Si -0.60 -0.35 -3.31", "Si -1.05 -0.60 2.06", "Si 2.60 -0.61 2.03", "Si 0.77 2.56 2.03"], "next_state_found": {"method": "HSE06, with r²SCAN's change to the finer mesh in its energy", "higher_by_eV": {"HSE06": 0.03}, "net_spin_μB": 0, "structure": "One Cl lies on a 4-fold site of C, with 4 Si at 2.24 to 2.62 Å. A 4-fold site of C is empty, 3.08 Å from the Cl. Of the host's other atoms, these have drawn together: Si–Si from 3.08 to 2.33 Å."}}, {"method": "HSE06, with r²SCAN's change to the finer mesh in its energy", "charge": 2, "stable_for_fermi_levels_eV": [1.0, 1.34], "net_spin_μB": 1, "structure": "One Cl lies on a 4-fold site of C, with 4 Si at 2.23 to 2.60 Å. A 4-fold site of C is empty, 3.10 Å from the Cl. Of the host's other atoms, these have drawn together: Si–Si from 3.08 to 2.30 Å. Its largest moments, in μB, are 0.24 on Si, 0.20 on Si and 0.11 on Si.", "energy_eV": {"HSE06": -573.396}, "of_which_Kumagai_Oba_correction_eV": 0.656, "nearest_atoms": ["Cl -1.55 0.00 -0.03", "Si 0.85 -0.79 0.56", "Si 1.48 1.77 0.73", "Si 1.46 -0.06 -1.88", "Si 3.13 -1.05 0.78", "Si -3.36 -1.04 0.75", "Si -1.55 2.10 0.76", "Si -1.56 0.00 -2.32"], "next_state_found": {"method": "HSE06, with r²SCAN's change to the finer mesh in its energy", "higher_by_eV": {"HSE06": 0.04}, "net_spin_μB": 1, "structure": "One Cl lies on a 4-fold site of C, with 4 Si at 2.23 to 2.59 Å. A 4-fold site of C is empty, 3.09 Å from the Cl. Of the host's other atoms, these have drawn together: Si–Si from 3.08 to 2.30 Å. Its largest moments, in μB, are 0.22 on Si, 0.22 on Si and 0.12 on Si."}}, {"method": "HSE06, with r²SCAN's change to the finer mesh in its energy", "charge": 1, "stable_for_fermi_levels_eV": [1.34, 2.54], "net_spin_μB": 0, "structure": "One Cl lies on a 4-fold site of C, with 4 Si at 2.23 to 2.59 Å. Of the host's other atoms, these have drawn together: Si–Si from 3.08 to 2.46 Å, Si–Si from 3.08 to 2.41 Å and Si–Si from 3.08 to 2.26 Å.", "energy_eV": {"HSE06": -572.058}, "of_which_Kumagai_Oba_correction_eV": 0.196, "nearest_atoms": ["Cl 0.00 0.00 0.00", "Si -1.81 -1.06 0.75", "Si 1.82 -1.06 0.76", "Si -0.01 0.00 -2.26", "Si 0.70 2.45 0.47"], "next_state_found": {"method": "HSE06", "higher_by_eV": {"HSE06": 0.43}, "net_spin_μB": 0, "structure": "One Si lies 0.91 Å from a 4-fold site of C, with 2 C at 2.22 to 2.24 Å, 3 Si at 2.30 to 2.40 Å and 1 Cl at 2.68 Å. One Cl lies on a 4-fold site of C, with 4 Si at 2.22 to 2.68 Å. A 4-fold site of Si is empty, 1.05 Å from the Si and 1.93 Å from the Cl. Those two atoms are 2.68 Å apart."}}, {"method": "HSE06, with r²SCAN's change to the finer mesh in its energy", "charge": 0, "stable_for_fermi_levels_eV": [2.54, 2.9], "net_spin_μB": 1, "structure": "One Cl lies on a 4-fold site of C, with 4 Si at 2.20 to 2.59 Å. Of the host's other atoms, these have drawn together: Si–Si from 3.08 to 2.46 Å, Si–Si from 3.08 to 2.41 Å and Si–Si from 3.08 to 2.26 Å. Its largest moments, in μB, are 0.32 on Si.", "energy_eV": {"HSE06": -569.517}, "of_which_Kumagai_Oba_correction_eV": 0, "nearest_atoms": ["Cl 0.00 0.00 0.00", "Si 1.79 -1.03 0.75", "Si -0.01 0.01 -2.20", "Si -2.03 -1.16 0.85", "Si 0.69 2.45 0.48"], "next_state_found": {"method": "HSE06, with r²SCAN's change to the finer mesh in its energy", "higher_by_eV": {"HSE06": 0.07}, "net_spin_μB": 1, "structure": "One Cl lies on a 4-fold site of C, with 4 Si at 2.19 to 2.59 Å. Of the host's other atoms, these have drawn together: C–Si from 3.08 to 2.20 Å and Si–C from 3.08 to 2.18 Å. Its largest moments, in μB, are 0.31 on Si."}}, {"method": "HSE06, with r²SCAN's change to the finer mesh in its energy", "charge": -1, "stable_for_fermi_levels_eV": [2.9, 3.14], "net_spin_μB": 0, "structure": "One Cl lies on a 4-fold site of C, with 4 Si at 2.17 to 2.61 Å. Of the host's other atoms, these have drawn together: C–Si from 3.08 to 2.21 Å, Si–Si from 3.08 to 2.50 Å, Si–Si from 3.08 to 2.51 Å, Si–Si from 3.08 to 2.48 Å and Si–C from 3.08 to 2.18 Å.", "energy_eV": {"HSE06": -566.619}, "of_which_Kumagai_Oba_correction_eV": 0.09, "nearest_atoms": ["Cl 0.00 0.00 0.00", "Si -1.79 -1.01 0.71", "Si 1.79 -1.01 0.71", "Si -0.01 0.83 -2.46", "Si 0.00 2.46 0.87"], "next_state_found": {"method": "HSE06, with r²SCAN's change to the finer mesh in its energy", "higher_by_eV": {"HSE06": 0.1}, "net_spin_μB": 0, "structure": "One Cl lies on a 4-fold site of C, with 4 Si at 2.19 to 2.64 Å. Of the host's other atoms, these have drawn together: Si–Si from 3.08 to 2.27 Å, Si–Si from 3.08 to 2.42 Å, Si–Si from 3.08 to 2.43 Å, Si–Si from 3.08 to 2.45 Å and Si–Si from 3.08 to 2.42 Å."}}, {"method": "HSE06, with r²SCAN's change to the finer mesh in its energy", "charge": -2, "stable_for_fermi_levels_eV": null, "net_spin_μB": 1, "structure": "One Cl lies on a 4-fold site of C, with 4 Si at 2.13 to 2.60 Å. Of the host's other atoms, these have drawn together: Si–Si from 3.08 to 2.48 Å, Si–Si from 3.08 to 2.42 Å, Si–Si from 3.08 to 2.28 Å, Si–Si from 3.08 to 2.43 Å and Si–Si from 3.08 to 2.49 Å, and 1 more pairs. Its largest moments, in μB, are 0.28 on Si.", "energy_eV": {"HSE06": -563.271}, "of_which_Kumagai_Oba_correction_eV": 0.456}, {"method": "HSE06, with r²SCAN's change to the finer mesh in its energy", "charge": -3, "stable_for_fermi_levels_eV": null, "net_spin_μB": 0, "structure": "One Cl lies on a 4-fold site of C, with 4 Si at 2.10 to 2.59 Å. Of the host's other atoms, these have drawn together: Si–Si from 3.08 to 2.48 Å, Si–Si from 3.08 to 2.42 Å, Si–Si from 3.08 to 2.51 Å, Si–Si from 3.08 to 2.51 Å and Si–Si from 3.08 to 2.48 Å, and 4 more pairs.", "energy_eV": {"HSE06": -559.71}, "of_which_Kumagai_Oba_correction_eV": 1.128}], "search": {"charges_tried": [-3, -2, -1, 0, 1, 2, 3, 4, 5, 6, 7], "r2SCAN_relaxations_in_the_small_cell": 584, "r2SCAN_relaxations_in_the_main_cell": 102, "HSE06_relaxations": 46}, "host_crystal": {"lattice": "relaxed in r²SCAN", "primitive_cell_Å": ["3.0775 0.0000 0.0000", "-1.5388 2.6652 0.0000", "0.0000 0.0000 10.0765"], "atoms_Å": ["Si 0.0000 0.0000 10.0762", "Si 0.0000 0.0000 5.0380", "Si 0.0000 1.7768 2.5194", "Si 1.5388 0.8884 7.5577", "C 0.0000 0.0000 1.8885", "C 0.0000 0.0000 6.9268", "C 0.0000 1.7768 4.4143", "C 1.5388 0.8884 9.4526"], "static_permittivity_in_r2SCAN_xx_yy_zz": [9.7, 9.7, 10.4], "supercells": {"small": {"atoms": 96, "nearest_image_Å": 10.7}, "main": {"atoms": 160, "nearest_image_Å": 12.3, "matrix": [[0, 4, 0], [2, -1, -1], [-5, -2, 0]], "k_point": [0.188, 0.145, 0.25]}, "large": {"atoms": 320, "nearest_image_Å": 15.9}}}, "notes_on_the_results": {"notes_with_values_in_HSE06_unless_they_name_another_method": ["Cl_C–v_C(+5) has a charge correction of 4.0 eV, so its energy is less sure.", "Cl_C–v_C(+4) has a charge correction of 2.6 eV, so its energy is less sure.", "Cl_C–v_C(+1) has no site that counts as empty, since an atom has moved to within 1 Å of the vacancy's.", "Cl_C–v_C(0) has no site that counts as empty, since an atom has moved to within 1 Å of the vacancy's.", "Cl_C–v_C(-1) has no site that counts as empty, since an atom has moved to within 1 Å of the vacancy's.", "Cl_C(+1) has another spin within 0.1 eV, so its spin is undecided."]}, "run_times": ["search of many r²SCAN relaxations, four at a time, in the small cell, 17 runs (95 to 96 atoms): 539 to 1,414 s each on 16 vCPUs (AMD EPYC, Intel Xeon).", "r²SCAN relaxation, in the main cell, 106 runs: 27 to 281 s each on 8 vCPUs (AMD EPYC, Intel Xeon).", "HSE06 band edges, in the primitive cell (8 atoms): 8 s on 32 vCPUs (AMD EPYC).", "r²SCAN band edges, in the primitive cell, 2 runs (8 atoms): 6 to 10 s each on 32 vCPUs (AMD EPYC).", "HSE06 relaxation, in the main cell, 46 runs: 5 to 13 s each on one H100.", "r²SCAN single point, in the main cell on 2×2×2 k-points, 54 runs: 30 to 186 s each on 16 vCPUs (AMD EPYC, Intel Xeon).", "r²SCAN single point, in the main cell, 23 runs: 21 to 49 s each on 8 vCPUs (AMD EPYC).", "r²SCAN relaxation, in the large cell: 31 s on 32 vCPUs (AMD EPYC).", "r²SCAN relaxation, in the large cell, 7 runs: 5 to 7 s each on one H100."]}